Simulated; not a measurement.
{"formula": "Ti3IrGa2", "space_group": "C2/c", "property": "Bader charges", "method": {"name": "r²SCAN, with Bader's analysis of the density", "program": "our DFT code", "known_error": "In our tests on over 100 crystals, our DFT code's and VASP's mean charges of an element differed by 0.01 e in the median, and by about 0.3 e at most, in perchlorates, where our DFT code's match a calculation with all the electrons."}, "notes": ["Sites are numbered by element in the order of the structure's list, and are given only where an element's atoms differ by 0.05 e or more.", "A Bader charge is not an oxidation state: in a salt it's usually smaller, and in an alloy it also counts how the atoms share the space.", "Our own script averages the atoms' charges, and gives any maximum of the density on a bond between two like atoms of a non-metal or metalloid to those atoms.", "Electrons between the atoms, as in an electride, count as an atom's unless the density has a maximum there.", "The values leave out spin–orbit coupling."], "values": {"mean_charges_e": {"Ti": 1.21, "Ir": -1.9, "Ga": -0.87}, "charges_of_unlike_sites_e": {"Ti1": 1.26, "Ti2": 1.19}, "mean_basin_volumes_Å3": {"Ti": 10.9, "Ir": 23.1, "Ga": 18.3}}, "structure": {"cell": {"a": 13.585, "b": 5.343, "c": 5.257, "beta": 104.65}, "sites": [["Ti", "4e", 0, 0.1394, 0.25], ["Ti", "8f", 0.1658, 0.3813, 0.5789], ["Ir", "4e", 0, 0.6335, 0.25], ["Ga", "8f", 0.1641, 0.1213, 0.036]], "relaxed_in": "r²SCAN", "starting_structure": "a calculated one from the Alexandria database"}, "ground_state": {"method": "r²SCAN", "program": "our DFT code", "energy_above_hull_meV_per_atom": 73, "magnetic_order": "none"}, "run_times": {"this_property": ["Our DFT code, r²SCAN single point with Bader charges (12 atoms, 480 k-points): 23 s on 16 vCPUs (Intel Xeon)."]}}